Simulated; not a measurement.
{"series": "Scattering at the faces of Rh (fcc), with about 8 C atoms on each nm², laid at random and annealed", "what_changes": "the face", "about": "These values are gathered from the members' own records, and the series may have further members that aren't given here. A pair of members is compared in the methods that have both. The methods disagree on it if two put it in opposite orders, each by more than any stated margin, and it's otherwise too close to tell if one is within that margin. Signs are counted likewise. A percentage is null where the mean size is within the margin. Agreement between methods doesn't show that they're right.", "quantities": [{"quantity": "drift_lost", "methods_and_checks": ["Plane-wave PAW DFT in the DFT code gave the probabilities with which the face reflects each Bloch state at the Fermi level of a half-infinite crystal into each other one. Boltzmann's equation then gave what that costs a current along the face, with the crystal's own band velocities and one mean free path for all states. Nothing is fitted. Structures were relaxed in r²SCAN (with rVV10 under a sheet), in cells about 1 nm wide, but for steps and ordered layers. A learned potential first relaxed any defects and roughness, and annealed or melted any cover that was laid at random, which may have ordered. All methods share those structures. Faces and their endings were chosen by their geometry, and not by their energies. drift_lost is 0 for a face that keeps every electron's velocity along it, and 1 for a diffuse one, and it passes 1 where electrons are turned back. One minus it is the specularity that gives a thick film the same resistivity under Fuchs' boundary condition on this crystal's own Fermi surface. That isn't the one that the free-electron formula would fit, nor the share that keeps its wavevector. The added resistivity times the thickness is for one such face on a film that is much thicker than the mean free path, and doesn't depend on that path. Both are means over the current's directions in the face, unless one is named. A point defect's cross-section is the rise in drift_lost over the flat bare face's, times the area for each defect. The atoms are frozen. Left out are roughness on scales beyond the cell, any conduction by surface states or by a covering layer itself, collisions while an electron lingers at the face, and a thin film's own quantised bands. This method missed its lab check. The main method differed from 14 measured rises in resistivity of thin single-crystal films, of 6 elemental metals, by a factor of 1.8 on average (all too low), with a guessed roughness or cover and the other face diffuse. In the one magnet it was over fourfold too low. It differed from 12 measured effects of covering or roughening a face by a factor of 2.0 on average, and on differences between one metal's covers did hardly better than predicting none. Nearly all of those measurements are from one laboratory. No compound has a firm check. Earlier calculations of scattering at faces missed too. For adsorbates in eight small cells, a cutoff of 570 eV, a thicker slab and a denser self-consistent mesh each moved drift_lost by at most 1.5%, four times the summed k-points by at most 3% (but one bare face's by 7%), and a deeper and finer relaxation by at most 6%. Cells 1.5 times as wide moved it by at most 3% for four rough faces and by +13% for an oxidised one, and raised four lone adsorbates' cross-sections by 0 to 23%. A smearing of 0.2 eV can itself change a face's reflections. Quantum wave packets, in tight-binding models fitted to DFT, were run on wide unrelaxed films 4 to 10 nm thick, with a lifetime of 15 fs. Their rise over the bulk's resistivity was the following multiple of this model's for the same finite film: 1.07 to 1.4 for rough Cu(111) and Cu(100), 1.4 to 1.6 for rough Rh(111), 1.6 to 2.4 for rough Mo(100), 0.8 to 0.9 for flat Cu(111), 1.2 to 1.3 for flat Rh(111), and 1.6 to 1.9 for flat Mo(100). On flat Cu(100) they gave a rise of 2 to 4%, where this model gives under 0.5%."], "members": [{"member": "Rh(111)", "r²SCAN": 0.87, "PBEsol": 0.88, "LAK": 0.876}, {"member": "Rh(100)", "note": "Its two samples' drift_lost differs by 0.16.", "r²SCAN": 0.664, "PBEsol": 0.656, "LAK": 0.67}], "agreement": {"margin": 0.02, "all methods": {"on_each_member's_sign": {"agree": 2, "disagree": 0}, "on_each_pair's_order": {"agree": 1, "disagree": 0}}, "PBEsol against r²SCAN": {"on_each_member's_sign": {"agree": 2, "disagree": 0}, "on_each_pair's_order": {"agree": 1, "disagree": 0}, "mean_difference": 0.001, "mean_absolute_difference_as_percent_of_the_mean_size": 1.2, "mean_absolute_difference_in_changes_between_members_as_percent_of_their_mean_size": 8.7}, "LAK against r²SCAN": {"on_each_member's_sign": {"agree": 2, "disagree": 0}, "on_each_pair's_order": {"agree": 1, "disagree": 0}, "mean_difference": 0.006, "mean_absolute_difference_as_percent_of_the_mean_size": 0.8, "mean_absolute_difference_in_changes_between_members_as_percent_of_their_mean_size": 0.0}}}, {"quantity": "one face's added resistivity times the film's thickness, in µΩ cm nm", "methods_and_checks": ["Plane-wave PAW DFT in the DFT code gave the probabilities with which the face reflects each Bloch state at the Fermi level of a half-infinite crystal into each other one. Boltzmann's equation then gave what that costs a current along the face, with the crystal's own band velocities and one mean free path for all states. Nothing is fitted. Structures were relaxed in r²SCAN (with rVV10 under a sheet), in cells about 1 nm wide, but for steps and ordered layers. A learned potential first relaxed any defects and roughness, and annealed or melted any cover that was laid at random, which may have ordered. All methods share those structures. Faces and their endings were chosen by their geometry, and not by their energies. drift_lost is 0 for a face that keeps every electron's velocity along it, and 1 for a diffuse one, and it passes 1 where electrons are turned back. One minus it is the specularity that gives a thick film the same resistivity under Fuchs' boundary condition on this crystal's own Fermi surface. That isn't the one that the free-electron formula would fit, nor the share that keeps its wavevector. The added resistivity times the thickness is for one such face on a film that is much thicker than the mean free path, and doesn't depend on that path. Both are means over the current's directions in the face, unless one is named. A point defect's cross-section is the rise in drift_lost over the flat bare face's, times the area for each defect. The atoms are frozen. Left out are roughness on scales beyond the cell, any conduction by surface states or by a covering layer itself, collisions while an electron lingers at the face, and a thin film's own quantised bands. This method missed its lab check. The main method differed from 14 measured rises in resistivity of thin single-crystal films, of 6 elemental metals, by a factor of 1.8 on average (all too low), with a guessed roughness or cover and the other face diffuse. In the one magnet it was over fourfold too low. It differed from 12 measured effects of covering or roughening a face by a factor of 2.0 on average, and on differences between one metal's covers did hardly better than predicting none. Nearly all of those measurements are from one laboratory. No compound has a firm check. Earlier calculations of scattering at faces missed too. For adsorbates in eight small cells, a cutoff of 570 eV, a thicker slab and a denser self-consistent mesh each moved drift_lost by at most 1.5%, four times the summed k-points by at most 3% (but one bare face's by 7%), and a deeper and finer relaxation by at most 6%. Cells 1.5 times as wide moved it by at most 3% for four rough faces and by +13% for an oxidised one, and raised four lone adsorbates' cross-sections by 0 to 23%. A smearing of 0.2 eV can itself change a face's reflections. Quantum wave packets, in tight-binding models fitted to DFT, were run on wide unrelaxed films 4 to 10 nm thick, with a lifetime of 15 fs. Their rise over the bulk's resistivity was the following multiple of this model's for the same finite film: 1.07 to 1.4 for rough Cu(111) and Cu(100), 1.4 to 1.6 for rough Rh(111), 1.6 to 2.4 for rough Mo(100), 0.8 to 0.9 for flat Cu(111), 1.2 to 1.3 for flat Rh(111), and 1.6 to 1.9 for flat Mo(100). On flat Cu(100) they gave a rise of 2 to 4%, where this model gives under 0.5%."], "members": [{"member": "Rh(111)", "r²SCAN": 4.51, "PBEsol": 4.59, "LAK": 4.53}, {"member": "Rh(100)", "note": "Its two samples' drift_lost differs by 0.16.", "r²SCAN": 4.42, "PBEsol": 4.4, "LAK": 4.42}], "agreement": {"margin": 0.3, "all methods": {"on_each_member's_sign": {"agree": 2, "disagree": 0}, "on_each_pair's_order": {"agree": 0, "disagree": 0, "too_close_to_tell": 1}}, "PBEsol against r²SCAN": {"on_each_member's_sign": {"agree": 2, "disagree": 0}, "on_each_pair's_order": {"agree": 0, "disagree": 0, "too_close_to_tell": 1}, "mean_difference": 0.03, "mean_absolute_difference_as_percent_of_the_mean_size": 1.1, "mean_absolute_difference_in_changes_between_members_as_percent_of_their_mean_size": null}, "LAK against r²SCAN": {"on_each_member's_sign": {"agree": 2, "disagree": 0}, "on_each_pair's_order": {"agree": 0, "disagree": 0, "too_close_to_tell": 1}, "mean_difference": 0.01, "mean_absolute_difference_as_percent_of_the_mean_size": 0.2, "mean_absolute_difference_in_changes_between_members_as_percent_of_their_mean_size": null}}}]}